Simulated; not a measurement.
{"formula": "Pb2TmSbO6", "space_group": "C2/m", "property": "Bader charges", "method": {"name": "r²SCAN, with Bader's analysis of the density", "program": "our DFT code", "known_error": "In our tests on ten compounds of lanthanides with 4f in the core, our DFT code's charge on the lanthanide was 0.03 to 0.08 e higher than VASP's, and no other element's differed by more."}, "notes": ["A Bader charge is not an oxidation state: in a salt it's usually smaller, and in an alloy it also counts how the atoms share the space.", "Our own script averages the atoms' charges, and gives any maximum of the density on a bond between two like atoms of a non-metal or metalloid to those atoms.", "The values leave out spin–orbit coupling.", "The remaining notes are on the crystal's structure and ground state.", "A real form can lie above another if it is made at high pressure or temperature. DFT can also misrank two forms, as r²SCAN puts rutile above anatase, and hcp Co above bcc.", "Tm is calculated as trivalent, with its 4f electrons held in the core, so their moment and levels are left out. Its PAW file is pslibrary's, regenerated with an added f projector that was set by agreement with VASP.", "Tm's empty 4f level may really lie below the conduction band, and narrow the gap.", "The gap in r²SCAN is usually too narrow, unless a real 4f level lies inside it.", "With spin–orbit coupling a gap in r²SCAN is usually too narrow, so it needn't be nearer the real one than the gap without.", "The ground state's values with spin–orbit coupling are our DFT code's without it, plus the changes that VASP finds in r²SCAN, since our DFT code can't add it with our PAW files that hold 4f electrons in the core."], "caution": "The crystal's structure or ground state is in some doubt; see the notes after the results.", "structure": {"cell": {"a": 10.004, "b": 5.821, "c": 5.889, "beta": 125.11}, "sites": [["Pb", "4i", 0.2466, 0, 0.7281], ["Tm", "2a", 0, 0, 0], ["Sb", "2d", 0, 0.5, 0.5], ["O", "4i", 0.264, 0, 0.1956], ["O", "8j", 0.0431, 0.2593, 0.3083]], "relaxed_in": "r²SCAN", "starting_structure": "a calculated one from the Materials Project"}, "values": {"mean_charges_e": {"Pb": 1.39, "Tm": 2.21, "Sb": 3.07, "O": -1.35}, "mean_basin_volumes_Å3": {"Pb": 20.4, "Tm": 11.7, "Sb": 8.7, "O": 13.2}}, "ground_state": {"method": "r²SCAN", "program": "our DFT code", "energy_above_hull_meV_per_atom": 24, "magnetic_order_without_4f_moments": "none"}, "notes_on_the_results": {"notes": ["The remaining notes are on the crystal's structure and ground state.", "Another structure of this formula, one from the Materials Project in space group C2/c, lies 7 meV per atom below the crystal.", "The ground state's band edges weren't searched for again with spin–orbit coupling, so its gap with that may be too wide."]}, "run_times": {"this_property": ["Our DFT code, r²SCAN single point with Bader charges (10 atoms, 300 k-points): 20 s on 4 vCPUs (AMD EPYC)."]}}